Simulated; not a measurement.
{"formula": "Ba2OS", "space_group": "Pmn2_1", "property": "Raman spectrum", "method": {"name": "harmonic modes at Γ, from force constants by displacements in r²SCAN+rVV10, and Born charges and Raman tensors by perturbation theory in r²SCAN, with Placzek's formula for a powder's areas at 532 nm and 300 K, off resonance", "program": "The DFT code, with our own scripts for the modes, their symmetries and their areas", "known_error": "In our tests on 40 insulators, half of 110 measured Raman lines were met within 1.4%, and nine in ten within 7%; the line of largest area was the one that is measured strongest in 8 of 10 crystals (whose spectra we took from memory), and no efficiency was set against a measured one."}, "notes": ["Strongest means of largest area. Widths aren't calculated, and a narrow line may stand taller.", "Only a few kinds of bond are examined in naming a mode's motion, so it may also stretch others.", "Stability away from Γ wasn't calculated.", "The remaining notes are on the crystal's structure and ground state.", "The gap in r²SCAN+rVV10 is typically 20 to 30% too narrow, by our tests."], "caution": "Some of these results are doubtful; see the notes after them.", "structure": {"cell": {"a": 4.083, "b": 8.37, "c": 6.304}, "sites": [["Ba", "2a", 0, 0.0867, 0], ["Ba", "2a", 0, 0.6505, 0.0547], ["O", "2a", 0, 0.1193, 0.5964], ["S", "2a", 0, 0.6364, 0.5616]], "relaxed_in": "r²SCAN+rVV10", "starting_structure": "a calculated one from the Open Quantum Materials Database"}, "values": {"lines_allowed_by_symmetry": 21, "strongest_line_cm-1": 222, "strongest_line_percent_of_area": 19, "strongest_line_efficiency_1e-9_per_cm_per_sr": 61, "total_efficiency_1e-9_per_cm_per_sr": 330, "lines": [{"frequency_cm-1": 51, "symmetry": "A2", "area_percent_of_strongest": 22, "kinetic_energy_and_motion": "Ba 96%"}, {"frequency_cm-1": 52, "symmetry": "A1", "area_percent_of_strongest": 16, "kinetic_energy_and_motion": "Ba 88%"}, {"frequency_cm-1": 58, "symmetry": "B1", "area_percent_of_strongest": 4, "kinetic_energy_and_motion": "Ba 97%"}, {"frequency_cm-1": 75, "symmetry": "A2", "area_percent_of_strongest": 31, "kinetic_energy_and_motion": "Ba 90%"}, {"frequency_cm-1": 80, "symmetry": "B2", "area_percent_of_strongest": 21, "kinetic_energy_and_motion": "Ba 88%"}, {"frequency_cm-1": 89, "symmetry": "A1", "area_percent_of_strongest": 14, "kinetic_energy_and_motion": "Ba 93%"}, {"frequency_cm-1": 117, "symmetry": "B2", "area_percent_of_strongest": 16, "kinetic_energy_and_motion": "Ba 93%"}, {"frequency_cm-1": 127, "symmetry": "A1", "area_percent_of_strongest": 51, "kinetic_energy_and_motion": "Ba 98%"}, {"frequency_cm-1": 136, "symmetry": "B2", "area_percent_of_strongest": 2, "kinetic_energy_and_motion": "Ba 94%"}, {"frequency_cm-1": 153, "symmetry": "B1", "area_percent_of_strongest": 77, "kinetic_energy_and_motion": "S 70%, Ba 17%"}, {"frequency_cm-1": 155, "symmetry": "A2", "area_percent_of_strongest": "<1", "kinetic_energy_and_motion": "S 55%, O 31%; stretches Ba–O"}, {"frequency_cm-1": 169, "symmetry": "A1", "area_percent_of_strongest": 17, "kinetic_energy_and_motion": "S 59%, O 25%, Ba 16%"}, {"frequency_cm-1": 170, "symmetry": "B2", "area_percent_of_strongest": 32, "kinetic_energy_and_motion": "S 61%, Ba 21%, O 18%"}, {"frequency_cm-1": 183, "symmetry": "A1", "area_percent_of_strongest": 10, "kinetic_energy_and_motion": "S 71%, O 18%"}, {"frequency_cm-1": 185, "symmetry": "A2", "area_percent_of_strongest": "<1", "kinetic_energy_and_motion": "O 66%, S 33%; stretches Ba–O"}, {"frequency_cm-1": 193, "symmetry": "B2", "area_percent_of_strongest": 17, "kinetic_energy_and_motion": "S 83%"}, {"frequency_cm-1": 195, "symmetry": "B1", "area_percent_of_strongest": 38, "kinetic_energy_and_motion": "O 79%, S 19%; stretches Ba–O"}, {"frequency_cm-1": 222, "symmetry": "A1", "area_percent_of_strongest": 100, "kinetic_energy_and_motion": "O 82%; stretches Ba–O"}, {"frequency_cm-1": 257, "symmetry": "B2", "area_percent_of_strongest": 13, "kinetic_energy_and_motion": "O 85%; stretches Ba–O"}, {"frequency_cm-1": 298, "symmetry": "A1", "area_percent_of_strongest": 35, "kinetic_energy_and_motion": "O 67%, S 31%; stretches Ba–O"}, {"frequency_cm-1": 300, "symmetry": "B2", "area_percent_of_strongest": 18, "kinetic_energy_and_motion": "O 75%, S 24%; stretches Ba–O"}], "optical_modes_by_where_symmetry_allows_them": {"Raman": "4A2", "Raman and infrared": "7A1 + 3B1 + 7B2"}, "mean_electronic_permittivity": 4.27}, "ground_state": {"method": "r²SCAN+rVV10", "program": "dft", "energy_above_hull_meV_per_atom": 78, "magnetic_order": "none"}, "notes_on_the_results": {"notes": ["The line at 153 cm⁻¹ is 77% as strong as the strongest, so the calculation's error could make them change places.", "In the vibration at 222 cm⁻¹, with the largest move of an atom taken as 0.1 Å, the first-order changes of length include −0.03 to +0.11 Å for Ba–O (2.56 to 2.82 Å long, and changing most at 2.56) and −0.02 to +0.02 Å for Ba–S (3.11 to 3.20 Å long, and changing most at 3.11).", "For the three strongest lines, the sites with at least 15% of the kinetic energy are: O (82%) in the A1 line at 222 cm⁻¹; S (70%) in the B1 line at 153 cm⁻¹; Ba2 (63%) and Ba1 (35%) in the A1 line at 127 cm⁻¹. An element's sites are numbered in the structure's order.", "With a least direct gap of only 2.55 eV in r²SCAN+rVV10, the Raman strengths are rough, and in our test a gap of 1.2 eV gave ZnO the wrong strongest line. They grow fast as a gap narrows, so any error in the gap shows in them, and a laser of 2.33 eV that is near the real gap, or above it, gives other strengths, by resonance.", "Polar modes are given at their transverse frequencies, with only the Raman area that is scattered within about 15 cm⁻¹ of those. Their longitudinal and oblique waves scatter at other frequencies, up to 356 cm⁻¹, and are left out of the lines, the total and the shares."]}, "run_times": {"this_property": ["r²SCAN+rVV10 finite-difference Γ-point phonons with their ground state (8 atoms, 80 k-points): 44 s on 16 vCPUs (Intel Xeon).", "r²SCAN DFPT permittivity and Born charges with their ground state (8 atoms, 80 k-points, further k-points of its own for the field's response): 18 s on 16 vCPUs (Intel Xeon).", "r²SCAN DFPT Raman tensors and χ⁽²⁾ with their ground state (8 atoms, 72 k-points, 350-point k-mesh for the density and further k-points of its own for the field's response): 1.8 min on 16 vCPUs (Intel Xeon).", "Together these used 45 vCPU-minutes."]}}